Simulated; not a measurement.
{"formula": "MoMnP", "space_group": "P2_1/m", "property": "magnetic ground state among collinear orders", "method": {"name": "r²SCAN", "program": "dft", "known_error": "On metals of V to Ni other than oxides and halides in our tests, it told rightly whether a magnet has a net moment or is an antiferromagnet in 82 of 96, made strong magnets' net moments 14% too large on average, and gave moments to 13 of 22 that have no magnetic order. Its competing phases and elements may have used any of our builds. Put on one zero, their energies agreed within 0.13 meV per atom in nine of ten, but about one magnetic run in fifty ended in another state."}, "notes": ["The moments are spins alone, and a site's is that within a sphere whose radius is about 0.4 of its atom's shortest bond.", "A label such as Mo1 counts that element's sites, in the structure's order.", "Plain r²SCAN's moments in the antiferromagnetic metals that we tested were about right where the measured ones are large, but 1 to 2 μB too high where those are about 2 μB or less. Plain r²SCAN also gives moments, small or large, to many metals that have no magnetic order."], "caution": "Some of these results are doubtful; see the notes after them.", "structure": {"cell": {"a": 6.066, "b": 3.619, "c": 10.435, "beta": 90.24}, "sites": [["Mo", "2e", 0.0306, 0.25, 0.2205], ["Mo", "2e", 0.5457, 0.25, 0.1183], ["Mo", "2e", 0.6477, 0.25, 0.4137], ["Mn", "2e", -0.0006, 0.25, 0.5863], ["Mn", "2e", 0.1364, 0.25, 0.964], ["Mn", "2e", 0.6312, 0.25, 0.7027], ["P", "2e", 0.2458, 0.25, 0.421], ["P", "2e", 0.2587, 0.25, 0.7523], ["P", "2e", 0.7549, 0.25, 0.9133]], "relaxed_in": "r²SCAN", "starting_structure": "a calculated one from the Alexandria database"}, "values": {"magnetic_order": "antiferromagnetic", "kind_of_order_is_decided_in_this_method": false, "net_moment_μB_per_formula_unit": 0.0, "site_moments_μB": {"Mo1": [0.36, -0.36], "Mo2": [0.38, -0.38], "Mo3": [0.33, -0.33], "Mn1": [2.1, -2.1], "Mn2": [2.29, -2.29], "Mn3": [2.47, -2.47], "P1": [0.05, -0.05], "P3": [0.03, -0.03]}, "list_of_orders": [{"order": "the ground state's order (spins opposed in none of the Mn1–Mn3 pairs at 2.55 Å, none of the Mn1–Mn1 pairs at 2.55 Å, none of the Mn2–Mn2 pairs at 2.57 Å, all of the Mn1–Mn3 pairs at 4.02 Å and all of the Mn1–Mn2 pairs at 4.02 Å)", "energy_meV_per_magnetic_atom": -93}, {"order": "spins opposed in none of the Mn1–Mn3 pairs at 2.55 Å, none of the Mn1–Mn1 pairs at 2.55 Å, none of the Mn2–Mn2 pairs at 2.57 Å, none of the Mn1–Mn3 pairs at 4.02 Å and all of the Mn1–Mn2 pairs at 4.02 Å", "energy_meV_per_magnetic_atom": -82}, {"order": "spins opposed in none of the Mn1–Mn3 pairs at 2.55 Å, all of the Mn1–Mn1 pairs at 2.55 Å, none of the Mn2–Mn2 pairs at 2.57 Å, none of the Mn1–Mn3 pairs at 4.02 Å and all of the Mn1–Mn2 pairs at 4.02 Å", "energy_meV_per_magnetic_atom": -78}, {"order": "spins opposed in all of the Mn1–Mn3 pairs at 2.55 Å, none of the Mn1–Mn1 pairs at 2.55 Å, none of the Mn2–Mn2 pairs at 2.57 Å, all of the Mn1–Mn3 pairs at 4.02 Å and none of the Mn1–Mn2 pairs at 4.02 Å", "energy_meV_per_magnetic_atom": -59}, {"order": "parallel spins", "energy_meV_per_magnetic_atom": 0}]}, "ground_state": {"method": "r²SCAN", "program": "dft", "energy_above_hull_meV_per_atom": 24}, "notes_on_the_results": {"notes": ["By their coarse meshes of k-points, the list's energies can be several meV off.", "Another structure of this formula, one built by analogy with a form of MoFeP, in space group Pnma, lies 15 meV per atom below the crystal.", "The magnetic order is undecided, since the lowest states are too close to rank with confidence. One of them has a net moment of 0.7 μB per formula unit, and the values are for another. Spins are parallel out to 3.62 Å, and opposed in all of the Mn1–Mn3 pairs at 4.02 Å and in all of the Mn1–Mn2 pairs at 4.02 Å.", "This is the lowest state found from 63 collinear starts. The list's distances and energies, per Mn, are from rougher runs with fewer k-points, on one structure close to the final one. With the two compared states relaxed and with the full k-points, this state lies 70 meV per Mn below parallel spins. The list leaves out further states, from −67 up."]}}